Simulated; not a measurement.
{"formula": "AgC2N3", "space_group": "Pnma", "property": "band gap under pressure", "method": {"name": "r²SCAN+rVV10, from cells of slightly less and more volume with the shape and atoms relaxed, at 0 K", "program": "dft", "known_error": "In our tests of r²SCAN on nine mostly stiff crystals without moments, the gap's dE/d ln V was on average 1.0 eV from the measured one and its dE/dP 7 meV per GPa, though a soft crystal's error per GPa can be many times that."}, "notes": ["Its molecules, chains or layers are only weakly bound to one another, so the modulus, and any slope per GPa, is rough.", "The remaining notes are on the crystal's structure and ground state.", "The gap in r²SCAN+rVV10 is typically 20 to 30% too narrow, by our tests."], "caution": "Some of these results are doubtful; see the notes after them.", "structure": {"cell": {"a": 16.017, "b": 3.399, "c": 6.049}, "sites": [["Ag", "4c", 0.0815, 0.25, 0.103], ["C", "4c", 0.2753, 0.25, 0.9806], ["C", "4c", 0.4109, 0.25, 0.1092], ["N", "4c", 0.2025, 0.25, 0.972], ["N", "4c", 0.3553, 0.25, 0.9564], ["N", "4c", 0.4675, 0.25, 0.2307]], "relaxed_in": "r²SCAN+rVV10", "starting_structure": "a calculated one from the Materials Project"}, "values": {"gap_slope_with_pressure_meV_per_GPa": -105, "gap_slope_with_log_volume_eV": 2.12, "least_direct_gap_slope_with_log_volume_eV": 1.87, "hydrostatic_bulk_modulus_GPa": 20.2}, "ground_state": {"method": "r²SCAN+rVV10", "program": "dft", "energy_above_hull_meV_per_atom": 423, "band_gap_eV": 3.77, "magnetic_order": "none"}, "notes_on_the_results": {"notes": ["With 2% less and more volume (steps of 0.02 in ln V), and the shape and atoms relaxed, the pressure changes by +0.44 and −0.37 GPa, which is a bulk modulus of 20.2 GPa. Each 1% of volume changes a by 0.06%, b by 0.53% and c by 0.42%.", "The r²SCAN+rVV10 gap changes by −44 meV when squeezed and by +41 meV when stretched, so dE/d ln V is 2.12 eV and dE/dP is −104.8 meV per GPa.", "The least direct gap changes by −38 meV when squeezed and by +36 meV when stretched, so its dE/d ln V is 1.87 eV and its dE/dP is −92.3 meV per GPa.", "A small strain leads to a lower energy, so the structure may be unstable, and these results are for it with its symmetry kept.", "The remaining notes are on the crystal's structure and ground state.", "Another structure of this formula, one from the Materials Project in space group P3_121, lies 11 meV per atom below the crystal."]}, "run_times": {"this_property": ["r²SCAN+rVV10 relaxation in a fixed cell, 8 runs (24 atoms, 120 k-points): from 13 s (2 steps) to 35 s (6 steps) on 16 vCPUs (AMD EPYC), summing to 2.8 min.", "r²SCAN+rVV10 single point with band energies, 3 runs (24 atoms, 30 k-points, bands at 46 k-points): 8 to 10 s each on 16 vCPUs (AMD EPYC), summing to 26 s.", "Together these used 52 vCPU-minutes."]}}